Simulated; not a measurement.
{"step": "CH3OH* + Cl* → CH3O* + HCl*", "covered_by": "Cl*, 6 in the cell, or 5.9 a nm²", "face": "Ru(0001)", "about": "Part of a network of reactions for the thermal atomic layer deposition of Ru on itself. The slab was cut from the crystal at rev-vdW-DF2's lattice (a = 2.711, c = 4.276 Å), and is 6.4 Å thick, with its lowest 50% of atoms held. In rev-vdW-DF2's tests of this slab with Cl, CO and an adatom, a finer k-mesh than the energies' moved an energy of adsorption by up to 0.01 eV (0.5%), a wider cell (where the site was the same) by 0.01 eV (0.6%), and more held layers by 0.07 eV (3.3%), where the percentages are of those energies' mean size.", "method": "Plane-wave PAW DFT in our DFT code. rev-vdW-DF2 made the structures and vibrations, from starts that learned potentials proposed, and r²SCAN+rVV10, optB88-vdW and RPBE are single points on those structures. optB88-vdW is close kin to rev-vdW-DF2, so their agreement shows little. RPBE has no dispersion, so it binds large fragments too weakly, to the slab and to each other. A star marks what is adsorbed. Energies are electronic, with no zero-point energy unless they say so. PET-MAD ran with D3 dispersion. The slab is Ru64, with its lowest 32 atoms held, in a cell of 1.02 nm² by 25 Å, with a dipole correction. Its k-mesh is 2×2 shifted for structures and 3×3 shifted for energies, which are extrapolated from a Gaussian smearing of 0.2 eV. Each energy had a search for lower electronic states. rev-vdW-DF2's also tested for a magnet, and the other methods have spin only where it found one. In a bond or a structure the slab's atoms are marked (s) and the layer's (l), and z is from the slab's highest atom under the layer alone. Atoms count as bonded within 1.22 times the sum of their covalent radii plus 0.1 Å, and hollows of different stacking aren't told apart. Wavenumbers are with the slab held still, so by the reduced mass the stretch of a bond to one of its atoms is too low, by up to about half where that atom is much the lighter. The layer is held still too, so the stretch of a heavy atom's bond to one of its light atoms can be several times too low. The layer's copies are spectators, and whatever the equation names is added to them. Every structure has that same count, which stay whole on the slab but are arranged anew, and its energy is taken against the layer alone, as its own search arranged it, which needn't be the lowest way. What is added can squeeze the spectators into the rest of a small cell, which can cost more than on a wide face at this coverage. Only a metal atom that is added, bare or in a complex, may bond to spectators, and not if one of its ligands is their like. Any other bond to one counts as another species, and so as another step. Whether such a layer would form, or last at a process's temperature, isn't tested here. Each reactant and product is at its lowest found, in a cell of its own with the whole layer.", "the_layer_alone_in_rev-vdW-DF2": {"copies_by_their_bonds": {"Cl to 3 Ru": 4, "Cl to 2 Ru": 2}}, "search": "The learned potential PET-MAD began 18 scans and 40 guesses with the bonds half made, tried tops in 80 further arrangements of the spectators, and refined the lowest. DFT tried 3 of its lowest paths, and a lower one may exist. Moves between sites, of the spectators too, are taken to be faster than the step.", "known_errors": ["Against 15 barriers of small molecules on Ru, Rh, Ir and NiAl, derived from measurements (three are those of functionals that match molecular beams, one of them RPBE), the mean absolute error was 0.41 eV (46% of the mean size) in rev-vdW-DF2, 0.50 (55%) in r²SCAN+rVV10, 0.35 (39%) in optB88-vdW and 0.16 (18%) in RPBE. On average rev-vdW-DF2 put the 7 from the gas 0.56 eV (77%) too low, the 5 splittings on the surface 0.29 eV (31%) too low and the 3 recombinations 0.28 eV (22%) too high. In rev-vdW-DF2, 29 differences between them of over 0.2 eV (0.87 on average) were 58% off, and 86% had the right sign. So rev-vdW-DF2 missed our pass mark (0.2 eV and 25%, with differences under 50% off and 85% right in sign). RPBE met it. Trends between faces are barely tested. No measured case had a halogen, a precursor or a large ligand, or was on Mo or a silicide.", "That check is of clean faces. Among spectators only two values were checked, water's binding among O on Ru and CO's barrier to burning among O on Rh (with 0.44 of a layer, against the measured 0.5), and the mean absolute error was 0.18 eV (20% of the mean size) in rev-vdW-DF2, 0.33 (37%) in r²SCAN+rVV10, 0.18 (21%) in optB88-vdW and 0.27 (30%) in RPBE. These are too few for a pass.", "A lower arrangement may exist. A fragment that is no step's reactant has seldom had such a start.", "Of 161 random states and tops on covered faces, a search twice as long from another seed found one lower by over 0.1 eV for 29 (18%), by 1.12 eV at most, and only a higher one for 25. It found one for 1 of the 2 that had none.", "In 14 random cases with no spin in the narrower cells, VASP's r²SCAN+rVV10 gave the saddles' heights over their two ends within 0.008 eV of this program's on average (1.0% of their mean size), and 0.04 eV at worst."], "outcome": "The top is a saddle that was converged on DFT's forces, with a negative curvature along its mode. DFT relaxations from its two sides gave the structures before and after it. Those could stop at 0.05 eV/Å, so either may be a shelf and no true minimum. It's the highest point of a path of several stages, not all of which DFT followed. The saddle's mode hardly changes the reacting O–H or H–Cl distance, so it's mainly another motion, such as a turn, a slide or an approach to the slab.", "top_above_the_reactants_eV": {"covered": {"rev-vdW-DF2": 1.61, "r²SCAN+rVV10": 1.77, "optB88-vdW": 1.65, "RPBE": 1.59, "range": "0.18 eV, 11% of their mean size (0.16 eV without RPBE)"}}, "top_above_the_products_eV": {"covered": {"rev-vdW-DF2": 0.57, "r²SCAN+rVV10": 0.68, "optB88-vdW": 0.62, "RPBE": 0.48, "range": "0.20 eV, 34% of their mean size (0.11 eV without RPBE)"}}, "reaction_energy_eV": {"covered": {"rev-vdW-DF2": 1.03, "r²SCAN+rVV10": 1.08, "optB88-vdW": 1.03, "RPBE": 1.11, "range": "0.08 eV, 8% of their mean size (0.05 eV without RPBE)", "signs": "agree"}}, "rates": {"about": "By transition-state theory, at kT/h over the highest in free energy of the top and the two sides, with no tunnelling, diffusion or count of equivalent paths. Where two fragments meet, a constant is per site, and is to be multiplied by both coverages. The adsorbate's atoms vibrate harmonically on a rigid slab, with imaginary modes and those under 50 cm⁻¹ raised to that, which understates the entropy of what is loosely bound. They leave out the layer's own vibrations and the entropy of its arrangements.", "°C": [200, 300, 400], "forward": {"rev-vdW-DF2_zero_point_change_to_the_top_eV": -0.07, "rev-vdW-DF2_prefactor_over_the_top_at_300_°C_per_s": "2.0e+12", "log10_rate_constant_per_s": {"rev-vdW-DF2": [-4.1, -1.2, 0.8], "r²SCAN+rVV10": [-5.8, -2.7, -0.5], "optB88-vdW": [-4.6, -1.6, 0.4], "RPBE": [-3.9, -1.1, 0.9], "range": [1.9, 1.6, 1.4], "range_without_RPBE": [1.7, 1.5, 1.3]}}, "backward": {"rev-vdW-DF2_zero_point_change_to_the_top_eV": 0.05, "rev-vdW-DF2_prefactor_over_the_top_at_300_°C_per_s": "2.6e+12", "log10_rate_constant_per_s": {"rev-vdW-DF2": [5.8, 6.9, 7.7], "r²SCAN+rVV10": [4.6, 5.9, 6.9], "optB88-vdW": [5.2, 6.5, 7.3], "RPBE": [6.8, 7.7, 8.4], "range": [2.2, 1.8, 1.5], "range_without_RPBE": [1.2, 1.0, 0.8]}}}, "in_rev-vdW-DF2": {"apart": {"CH3OH*": "O to 1 Ru", "Cl*": "Cl to 2 Ru", "CH3O*": "O to 3 Ru", "HCl*": "Cl to 1 Ru"}, "along_the_path": {"before": {"eV_against_the_top_on_the_structures_mesh": -1.12, "parting_O5–H6_Å": 1.0, "forming_H6–Cl7_Å": 1.99, "bonded": "O to 1 Ru; Cl to 1 Ru"}, "top": {"eV_against_the_top_on_the_structures_mesh": 0.0, "parting_O5–H6_Å": 1.06, "forming_H6–Cl7_Å": 1.76, "bonded": "O to 1 Ru"}, "after": {"eV_against_the_top_on_the_structures_mesh": -0.08, "parting_O5–H6_Å": 1.17, "forming_H6–Cl7_Å": 1.6, "bonded": "O to 1 Ru"}}, "at_the_top": {"bonds_to_the_slab_Å": {"O5–Ru(s)": [2.09]}, "own_bonds_Å": {"C1–H2": 1.1, "C1–H3": 1.1, "C1–H4": 1.1, "C1–O5": 1.44, "O5–H6": 1.06}, "bader_charge_e": -0.54, "bader_charges_e": {"C1": 0.46, "H2": 0.03, "H3": 0.05, "H4": 0.03, "O5": -1.09, "H6": 0.57, "Cl7": -0.59}, "work_function_eV": {"the_layer_alone": 5.26, "with_it": 5.82}, "wavenumbers_cm-1": "43 84 104 114 128 175 193 211 456 817 983 1111 1125 1399 1408 1425 1443 2018 2937 3016 3037", "to_the_nearest_spectators_Å": ["H2–Cl(l) 2.91", "Cl7–Cl(l) 2.98", "H4–Cl(l) 3.01"], "structure_Å": "C1 0.00 0.00 3.16; H2 -1.09 0.08 3.27; H3 0.49 0.28 4.10; H4 0.28 -1.02 2.87; O5 0.47 0.91 2.14; H6 0.70 1.84 2.60; Cl7 1.14 3.32 3.43; Ru(s) 0.41 0.82 0.05; Cl(l) -3.64 0.75 2.04; Cl(l) -0.95 4.76 1.86; Cl(l) 3.14 -1.45 2.04"}}, "notes": ["The clean face's top is no saddle."], "doubts": ["Some of these results are doubtful; see the notes after them."], "notes_on_the_results": {"doubts": ["On a rigid slab the saddle has no imaginary mode, so its lowest one is left out of the rates.", "Past the top the new bond has formed, but the products are still joined. DFT didn't follow the rest of the way, so the barrier may be too low."]}, "run_times": ["a search for a fragment's layers with the learned potential PET-MAD (77 atoms): 969 s on 16 vCPUs (AMD EPYC).", "anneals by molecular dynamics, and relaxations with a learned potential, and not DFT (70 atoms): 92 s on one shared H100.", "relaxations with a learned potential, and not DFT (70 atoms): 1 s on one shared H100.", "rev-vdW-DF2 relaxation of a slab in our DFT code, 4 runs (70 atoms): 33 to 39 s each on 16 vCPUs (AMD EPYC).", "rev-vdW-DF2 single point on a slab in our DFT code, with a search for lower electronic states, 4 runs (70 to 77 atoms): 27 to 765 s each on 16 vCPUs (AMD EPYC, Intel Xeon).", "a search for a fragment's poses with the learned potential PET-MAD (70 atoms): 134 s on 16 vCPUs (AMD EPYC).", "a search for a step's saddles with the learned potential PET-MAD, 2 runs (71 to 77 atoms): 1,576 to 2,200 s each on 16 vCPUs (AMD EPYC).", "a search for a fragment's poses among spectators with the learned potential PET-MAD (76 atoms): 350 s on 16 vCPUs (Intel Xeon).", "rev-vdW-DF2 search for a saddle and its ends in our DFT code, with the learned potential PET-MAD choosing the steps (77 atoms): 984 s on 16 vCPUs (AMD EPYC).", "r²SCAN+rVV10 single point on a slab in our DFT code, with a search for lower electronic states, 2 runs (70 to 77 atoms): 141 to 393 s each on 16 vCPUs (AMD EPYC, Intel Xeon).", "optB88-vdW single point on a slab in our DFT code, with a search for lower electronic states, 2 runs (70 to 77 atoms): 41 to 131 s each on 16 vCPUs (AMD EPYC, Intel Xeon).", "RPBE single point on a slab in our DFT code, with a search for lower electronic states, 2 runs (70 to 77 atoms): 38 to 104 s each on 16 vCPUs (AMD EPYC, Intel Xeon).", "rev-vdW-DF2 force constants of an adsorbate by finite differences in our DFT code, 2 runs (77 atoms): 253 to 632 s each on 16 vCPUs (AMD EPYC)."]}